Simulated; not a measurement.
{"formula": "Tl2Hg3Te4", "space_group": "C2/c", "property": "relaxed structure and ground state", "method": {"name": "PBE0", "program": "dft", "in_general": "The crystal is relaxed with density functional theory in a plane-wave PAW code, using PBE0, a hybrid functional with a quarter of exact exchange, with spin. DFT starts from a learned potential's guess (PET-MAD or PET-OMat) where that lies near the starting structure, and from the starting structure too where the guess goes far. A few collinear magnetic orders are tried wherever a moment survives, and the relaxation keeps the starting symmetry unless such an order lowers it. All this is at 0 K, for perfectly ordered crystals, without zero-point energy, spin–orbit coupling, a Hubbard U or long-range dispersion forces. Here r²SCAN relaxes each crystal first and searches its magnetic orders. PBE0 then relaxes it again on a coarser k-mesh, and its energy is corrected to the usual mesh by the change that r²SCAN shows between the two. In HSE06, where we tested it, that leaves an error of about 2 meV per atom in an insulator, and up to 20 in a metal. Where both functionals give a crystal no moments and a gap of over 0.15 eV, and r²SCAN shows that the coarser mesh displaces its structure, that is corrected in the same way.", "caveats": ["PBE0 is meant for wide gaps. In our tests, those that it put under 5 eV were 0.5 eV too wide on average, though ZnO's and AgCl's were a little too narrow.", "Spin–orbit coupling, which is left out, may narrow this gap. In our tests on 202 insulators with thallium, pooled over methods from PBE and r²SCAN to hybrids and G₀W₀, it took 0.15 eV off the gap in the median, and up to 1.0."]}, "structure": {"cell": {"a": 13.16, "b": 7.364, "c": 14.422, "beta": 116.46}, "sites": [["Tl", "8f", 0.1745, 0.0903, 0.0533], ["Hg", "4e", 0, 0.1347, 0.25], ["Hg", "8f", 0.0567, 0.3782, 0.6488], ["Te", "8f", 0.0965, 0.3574, 0.4308], ["Te", "8f", 0.1794, 0.0975, 0.7591]], "relaxed_in": "PBE0", "starting_structure": "a measured one from the Crystallography Open Database", "before_relaxation": {"space_group": "C2/c", "cell": {"a": 12.648, "b": 7.357, "c": 13.701, "beta": 117.48}, "sites": [["Tl", "8f", 0.1516, 0.0912, 0.0383], ["Hg", "4e", 0, 0.1381, 0.25], ["Hg", "8f", 0.0692, 0.3858, 0.6519], ["Te", "8f", 0.1053, 0.3702, 0.4337], ["Te", "8f", 0.185, 0.0987, 0.7702]]}}, "values": {"volume_Å3_per_atom": 34.76, "density_g_per_cm3": 8.07, "formation_energy_eV_per_atom": -0.299, "band_gap_eV": 2.15, "least_direct_gap_eV": 2.15, "magnetic_order": "none"}, "measured": ["Measured at an unlisted temperature: a = 12.648 Å, b = 7.357 Å, c = 13.701 Å and β = 117.48° (Johnsen et al., Chemistry of Materials, 2011; COD 4000819). The relaxed volume is 10.6% larger. In the measured cell, the relaxed fractional coordinates put every atom within 0.27 Å of its measured place."], "notes_on_the_results": {"notes": ["Relaxed Tl₂Hg₃Te₄: space group C2/c, 18 atoms in the primitive cell, 34.76 Å³ per atom, 8.07 g/cm³", "Neighbours: Tl has 4 Te at 3.25 to 3.66 Å [TlTe₄, all to one side, with angles of 68 to 158°; 2 more Te at 4.17 to 4.27 Å]. Hg1 has 4 Te (2 at 2.85 and 2 at 2.87 Å) [HgTe₄ tetrahedron, angles 106 to 114°]. Hg2 has 4 Te (2 at 2.67, 1 at 3.41 and 1 at 3.51 Å, the nearest two 164° apart) [HgTe₄, with angles of 81 to 164°]. Te1 has 3 Hg (1 at 2.67, 1 at 2.85 and 1 at 3.41 Å, the nearest two 95° apart) and 2 Tl at 3.39 and 3.66 Å. Te2 has 3 Hg (1 at 2.67, 1 at 2.87 and 1 at 3.51 Å, the nearest two 100° apart) and 2 Tl at 3.25 and 3.42 Å. The shortest Tl–Hg distance is 3.79 Å, Tl–Tl 3.82 Å and Hg–Hg 3.83 Å.", "DFT ends in this structure both from the starting structure and from a learned potential's guess. Those two relaxations were in r²SCAN, from whose result PBE0 went on.", "Formation energy: −0.299 eV per atom, from hcp Tl (space group P6_3/mmc), bcc Hg (space group Im-3m; PBE0 puts this form 18 meV per atom lower than α-Hg) and trigonal Te (space group P3_121).", "Magnetism: no moments.", "r²SCAN had relaxed the crystal to 34.04 Å³ per atom.", "Band gap (PBE0): 2.15 eV, direct, at Γ. Spin–orbit coupling, which is left out, may narrow this gap. In our tests on 202 insulators with thallium, pooled over methods from PBE and r²SCAN to hybrids and G₀W₀, it took 0.15 eV off the gap in the median, and up to 1.0. On this structure r²SCAN's gap is 1.18 eV, and direct. PBE0 is meant for wide gaps. In our tests, those that it put under 5 eV were 0.5 eV too wide on average, though ZnO's and AgCl's were a little too narrow."]}, "run_times": {"this_calculation": ["r²SCAN single point, 3 runs (18 atoms, 15 k-points): from 9 s to 24 s (spin-polarised) on 4 vCPUs (AMD EPYC), summing to 55 s.", "r²SCAN single point (18 atoms, 120 k-points): 14 s on 16 vCPUs (AMD EPYC).", "r²SCAN relaxation, 4 runs (18 atoms): from 9 s (15 k-points, 6 steps) to 23 s (60 k-points, 2 steps) on 16 vCPUs, summing to 69 s.", "PBE0 relaxation (18 atoms, 15 k-points, 8 steps): 4.0 min on 16 vCPUs (Intel Xeon).", "r²SCAN single point with band energies (18 atoms, 15 k-points, bands at 54 k-points): 35 s on 16 vCPUs (AMD EPYC).", "r²SCAN single point with band energies (18 atoms, 15 k-points, bands at 5 k-points): 12 s on 4 vCPUs (AMD EPYC).", "PBE0 single point with band energies (18 atoms, 24 k-points, bands at 3 k-points): 57 s on 32 vCPUs (AMD EPYC).", "Together these used 2.2 vCPU-hours."]}}